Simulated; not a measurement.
{"formula": "ZnTiN2", "space_group": "Pna2_1", "property": "lattice thermal conductivity", "of": {"temperature_K": 600}, "method": {"name": "the phonons' Boltzmann equation with three-phonon, four-phonon and isotope scattering, and wave-like tunnelling between branches, on forces from r²SCAN", "program": "The DFT code, phono3py 4.13 and FourPhonon 1.3, with our own scripts for the force constants", "known_error": "In our test of r²SCAN near 300 K on 44 crystals that are bonded in three dimensions, it lay typically 13% above single crystals' measured values and 50% above polycrystals', and one in ten was off by a factor of 2."}, "notes": ["The crystal is taken as perfectly ordered, and any mixing of its elements on one kind of site, as in a solid solution, would usually lower the conductivity, and greatly if their masses differ widely.", "The conductivity is a mean over directions, for the perfect lattice as it is at 0 K, whether or not that survives to this temperature.", "The force constants were fitted to the forces in 86 randomly displaced supercells, with Born charges found by perturbation theory with r²SCAN.", "The strongest bonds set the cubic forces' share, which says little of a loosely held atom.", "The carriers' medians are weighted by the heat that each mode carries, and that of the free path needn't be the product of the other two. These medians follow whichever modes still carry the heat, so more scattering can raise them.", "Branches are counted from the lowest at each wavevector.", "The phonons' mesh has 441 wavevectors, and a listed mode's share of the heat is that of all its equivalent wavevectors together. The modes nearest Γ also stand for the longer waves that the mesh misses, so their shares, and those of the lowest frequencies, depend on the mesh.", "Tunnelling between branches is in the conductivity, and is left out of the shares of the heat and of the medians.", "The grains' walls are taken to scatter every phonon. The values by axis within one grain have the bulk crystal's tunnelling.", "Wavevectors q are in the reciprocal axes of the conventional cell.", "The remaining notes are on the crystal's structure and ground state.", "The gap in r²SCAN is typically 20 to 30% too narrow, by our tests."], "caution": "The crystal's structure or ground state is in some doubt; see the notes after the results.", "structure": {"cell": {"a": 5.653, "b": 6.525, "c": 5.189}, "sites": [["Zn", "4a", 0.0867, 0.124, 0], ["Ti", "4a", 0.0835, 0.6258, 0.0008], ["N", "4a", 0.0709, 0.6147, 0.6301], ["N", "4a", 0.0896, 0.1349, 0.6058]], "relaxed_in": "r²SCAN", "starting_structure": "a calculated one from the Materials Project"}, "values": {"conductivity_W_per_m_K": 11, "conductivity_by_axis_W_per_m_K": {"a": 11, "b": 11, "c": 11}, "isotopically_pure_conductivity_W_per_m_K": 11, "conductivity_in_100_nm_grains_W_per_m_K": 6.1, "conductivity_by_axis_within_one_100_nm_grain_W_per_m_K": {"a": 5.9, "b": 5.8, "c": 6.5}, "frequency_below_which_heat_is_carried_in_100_nm_grains_cm-1": {"50%": 82, "90%": 191}, "percent_of_heat_by_the_lowest_three_branches_in_100_nm_grains": 78, "lattice_thermal_diffusivity_mm2_per_s": 3.5, "isochoric_heat_capacity_MJ_per_m3_K": 3.17, "heat_carriers": {"median_free_path_nm": 80, "median_speed_km_per_s": 3.4, "median_lifetime_ps": 20, "percent_of_heat_capacity_that_carries_half_the_heat": 0.59}, "frequency_below_which_heat_is_carried_cm-1": {"50%": 63, "90%": 124}, "percent_of_heat_by_frequency_cm-1": {"0 to 40": 25, "40 to 60": 18, "60 to 80": 24, "80 to 100": 14, "100 to 120": 8, "120 to 140": 2, "140 to 160": 2, "160 to 180": 1, "180 to 200": 1, "over 200": 5}, "percent_of_heat_by_branch": {"1": 32, "2": 36, "3": 20, "4": 2, "5": 1, "6": 1, "7 to 48": 9}, "modes_that_carry_the_most_heat": [{"branch": 3, "at": "q = (0, 1/7, 0)", "equivalent_wavevectors": 2, "frequency_cm-1": 52, "speed_km_per_s": 6.9, "lifetime_ps": 44, "percent_of_heat": 3.3}, {"branch": 2, "at": "q = (1/7, 1/7, 1/9)", "equivalent_wavevectors": 8, "frequency_cm-1": 46, "speed_km_per_s": 3.5, "lifetime_ps": 44, "percent_of_heat": 2.8}, {"branch": 2, "at": "q = (0, 0, 1/9)", "equivalent_wavevectors": 2, "frequency_cm-1": 25, "speed_km_per_s": 3.4, "lifetime_ps": 150, "percent_of_heat": 2.7}, {"branch": 2, "at": "q = (1/7, 0, 0)", "equivalent_wavevectors": 2, "frequency_cm-1": 31, "speed_km_per_s": 3.5, "lifetime_ps": 110, "percent_of_heat": 2.6}, {"branch": 3, "at": "q = (1/7, 0, 0)", "equivalent_wavevectors": 2, "frequency_cm-1": 61, "speed_km_per_s": 7.0, "lifetime_ps": 27, "percent_of_heat": 2.5}, {"branch": 2, "at": "q = (0, 1/7, 1/9)", "equivalent_wavevectors": 4, "frequency_cm-1": 37, "speed_km_per_s": 3.6, "lifetime_ps": 71, "percent_of_heat": 2.5}, {"branch": 1, "at": "q = (0, 1/7, 0)", "equivalent_wavevectors": 2, "frequency_cm-1": 27, "speed_km_per_s": 3.7, "lifetime_ps": 110, "percent_of_heat": 2.4}, {"branch": 2, "at": "q = (1/7, 0, 1/9)", "equivalent_wavevectors": 4, "frequency_cm-1": 39, "speed_km_per_s": 3.5, "lifetime_ps": 63, "percent_of_heat": 2.3}], "heat_capacity_weighted_anharmonic_linewidth_percent_of_frequency": 2.7, "cubic_forces_at_classical_thermal_displacements_percent_of_harmonic": 23, "four_phonon_percent_of_heat_carrying_phonons_scattering": 9, "tunnelling_percent_of_conductivity": 3}, "ground_state": {"method": "r²SCAN", "program": "dft", "energy_above_hull_meV_per_atom": 0, "magnetic_order": "none"}, "notes_on_the_results": {"notes": ["The conductivity would be 10% higher without four-phonon scattering, and unchanged in the relaxation-time approximation.", "Our own correction for the longest sound waves, which phono3py's mesh samples poorly, gives 16% of the conductivity.", "Tunnelling isn't calculated again for the mean values without four-phonon scattering, with one isotope of each element and in grains, but is held at 0.38 W/(m K).", "By the fitted force constants, the lowest optical mode at Γ is 124 cm⁻¹, moving the atoms mostly along b, with 73% of its kinetic energy on Zn, 16% on Ti and 12% on N; and the lowest mode of the waves that double the cell, at q = (0, 1/2, 0), is 87 cm⁻¹, with 58% of its kinetic energy on Zn, 26% on Ti and 16% on N.", "A separate calculation of its harmonic spectrum, by frozen waves, found no imaginary mode at its own wavevectors.", "The remaining notes are on the crystal's structure and ground state.", "Only estimates put some other structures of this formula higher, so one may still be lower. They rest partly on a stored DFT result in the DFT code's r²SCAN, and partly on a structure that a learned potential relaxed, and DFT didn't."]}, "run_times": {"this_property": ["Drawing of randomly displaced supercells: 2 s on 4 vCPUs (AMD EPYC).", "r²SCAN single point, 62 runs: from 9 s (80 atoms, 4 k-points) to 28 s (80 atoms, 6 k-points) on 16 vCPUs (AMD EPYC), summing to 15 min.", "r²SCAN single point, 28 runs: from 13 s (48 atoms, 4 k-points) to 24 s (80 atoms, 3 k-points) on 4 vCPUs (AMD EPYC), summing to 8.6 min.", "r²SCAN DFPT permittivity and Born charges with their ground state (16 atoms, 48 k-points, further k-points of its own for the field's response): 13 s on 16 vCPUs (AMD EPYC).", "phono3py and FourPhonon, phonon Boltzmann transport with three-phonon scattering and randomly sampled four-phonon processes, after a fit of force constants to given forces (16 atoms, 441 three-phonon q-points): 4.5 min on 16 vCPUs (AMD EPYC).", "Together these used 5.8 vCPU-hours."]}}